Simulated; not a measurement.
{"material": "amorphous SiO₂/largely crystalline HfO₂ with an oxide layer of 75% Al and 25% Zr", "family": "dipole layers between amorphous silica and largely crystalline hafnia", "design": {"dopant": "Al", "codopant": "Zr", "share": 25}, "added_cations_1e14_per_cm2": {"Al": 5.44, "Zr": 1.81}, "method": "Learned potentials made this structure. NEP89 quenched the two films, and PET-MAD relaxed them, and then, with every mass set to 25 u, melted the middle of the stack at 5000 K, held it at 3200 K for 4.5 ps, cooled it to 1400 K in 9 ps and then to 100 K, and relaxed it. r²SCAN at 500 eV (PAW, Γ point, dipole correction) then relaxed it for up to 12 steps, towards 0.12 eV/Å. Atoms tagged 0 stayed where the potentials put them, and those tagged 2 moved as one body. The undoped stacks' and crystalline oxides' values were calculated beforehand in the DFT code, with the same PAW files. A threshold shift is the vacuum step of a blank, which is the same stack with a layer of HfO₂, less this stack's.", "check_against_measurements": "This method missed its check: for six elements, differences between mean shifts were 0.32 V off, where 0.25 was allowed and predicting no change gives 0.44. That supports a large change's direction, and not its size. The other quantities are unchecked. Measured with Al alone, in other stacks: +40 mV for each 10¹⁴/cm² (Suarez-Segovia et al., IEEE Electron Device Letters), and +0.12 V for 0.56 nm of its oxide (Zheng et al., IEEE Transactions on Electron Devices, 2022). No measured shift was compared for Zr.", "limits": "There is no silicon channel, gate metal or fixed charge, and the layer was put at the interface by hand. The potentials have no explicit long-range electrostatics. PET-MAD's energies favour large dipoles more than r²SCAN's do, so it probably exaggerates differences between layers. The slab's free faces can set its gap. The melt's height is fixed by an assumed volume for each oxide, which the added thickness mostly repeats.", "note": "This is one small glass. Its step scatters from glass to glass by 0.6 to 1.2 V, depending on the layer, so only the mean of many is a prediction. A state's shares are as the DFT code divides it among the atoms, and another division would give other shares.", "zero_of_the_shifts": "The blank only adds HfO₂ to HfO₂, which should shift nothing, yet its vacuum step lies 0.26 ± 0.05 V from that of the stack with no layer, for an unknown cause. So the zero of these shifts is unsure by about that much, and those from the blank were mostly more negative than the measured ones.", "threshold_shift_of_all_cells_V": {"mean": 0.137, "standard_error": 0.077, "cells": 126, "mean_from_the_stack_with_no_layer": 0.397}, "r2SCAN": {"vacuum_step_hafnia_less_silica_eV": -1.007, "slab_gap_eV": 3.684, "highest_filled_state_shares": {"O": 0.95, "Si": 0.0, "Hf": 0.05, "Al": 0.0, "Zr": 0.0}, "lowest_empty_state_shares": {"O": 0.28, "Si": 0.01, "Hf": 0.01, "Al": 0.02, "Zr": 0.68}, "threshold_shift_V": -0.581, "largest_force_left_eV_per_angstrom": 0.053, "dopants": {"Al": {"effective_coordination_number": 4.28, "oxygen_bond_angstrom": 1.796, "share_of_its_oxygens_on_Si": 0.2, "share_of_its_oxygens_on_Hf": 0.7}, "Zr": {"effective_coordination_number": 4.04, "oxygen_bond_angstrom": 2.03, "share_of_its_oxygens_on_Si": 0.56, "share_of_its_oxygens_on_Hf": 0.33}}, "Si_O_Si_bridges": 40, "oxygens_on_one_Si": 16, "O_O_bonds": 0}, "structure_from_the_learned_potentials": {"cell_angstrom": [10.5, 10.5, 29.0], "elements": "O Si O O Si O O O O O O O Si Si O O Si Si O O Si O O O O O O Si Si O Si Si O Si Si Si O Si O O O Si Si O O O O O Si Si O O Si Si O O O O O O Si O O O O Si O O O O Si O O O O Hf O O Hf O O O O O O O Hf O O O O O O Hf O O O O Hf O O O Hf Hf O O Hf Hf O O O O O O O O Hf O Hf O Hf Hf O Hf O Hf O Hf O Hf Hf O Hf O O Hf O Hf Hf O O Hf O Hf O Al O O O O O O O Zr O O O Al Al Zr Al O O Al Al", "tags": "111010100010011100000100100111111011000101011111000100100001010010110010122222112211112221212122112212111122211111121222122221212111212122211211111111111111111111111", "positions_angstrom": [[3.018, 5.458, 10.52], [2.156, 6.589, 11.263], [0.117, 1.259, 10.054], [10.174, 3.996, 5.405], [4.779, 2.09, 11.42], [6.128, 1.006, 5.883], [5.541, 1.221, 10.288], [4.032, 7.667, 8.506], [0.287, 7.834, 7.721], [8.171, 8.088, 8.071], [3.418, 1.62, 12.138], [9.475, 1.37, 5.796], [5.433, 10.312, 6.778], [3.288, 4.066, 9.749], [9.631, 9.196, 10.047], [8.567, 9.513, 16.996], [9.619, 8.668, 8.471], [2.504, 10.096, 7.039], [2.319, 4.42, 5.784], [2.261, 8.677, 6.237], [0.765, 8.012, 6.177], [6.904, 6.847, 10.145], [1.303, 0.606, 6.666], [10.314, 9.224, 5.566], [0.203, 7.45, 13.801], [5.412, 8.695, 6.46], [7.575, 3.194, 5.707], [3.42, 9.012, 16.375], [3.517, 9.043, 12.32], [4.567, 3.483, 10.589], [7.385, 7.302, 11.62], [9.362, 0.3, 10.436], [10.171, 3.958, 9.972], [4.936, 7.294, 7.202], [6.043, 6.41, 14.287], [0.598, 2.738, 10.559], [6.409, 2.52, 8.009], [6.594, 1.3, 9.071], [6.242, 6.45, 7.65], [2.068, 3.022, 9.949], [8.523, 5.543, 8.629], [10.083, 6.336, 12.846], [10.264, 0.127, 6.45], [8.027, 1.0, 9.764], [0.518, 2.616, 12.184], [6.438, 6.61, 12.737], [7.048, 7.358, 15.222], [7.185, 8.891, 11.664], [9.132, 2.937, 6.114], [0.816, 5.0, 6.038], [6.099, 10.469, 8.26], [1.856, 7.671, 10.074], [6.217, 2.586, 6.384], [9.75, 4.507, 8.503], [0.846, 5.886, 11.893], [9.269, 3.171, 7.718], [0.504, 5.069, 7.636], [4.152, 6.164, 6.326], [0.719, 6.55, 5.473], [3.807, 9.232, 10.74], [3.755, 4.588, 6.556], [2.989, 7.462, 12.403], [2.544, 9.824, 8.631], [3.454, 4.271, 8.12], [9.405, 5.254, 13.85], [7.463, 6.754, 8.642], [5.821, 1.761, 12.692], [0.077, 9.924, 14.706], [3.888, 0.28, 6.636], [4.923, 3.544, 6.058], [3.074, 8.564, 9.462], [9.679, 10.195, 7.913], [8.487, 6.534, 17.198], [2.763, 2.444, 21.575], [0.038, 2.436, 21.769], [4.168, 7.685, 22.065], [2.796, 0.687, 23.526], [8.047, 0.687, 23.526], [2.487, 9.826, 19.532], [6.653, 8.226, 18.287], [0.031, 5.932, 21.774], [8.041, 4.186, 23.54], [1.502, 3.712, 18.971], [4.816, 5.263, 17.022], [2.067, 1.747, 14.688], [9.999, 4.401, 16.628], [9.414, 4.182, 22.065], [2.792, 4.184, 23.535], [0.357, 0.681, 23.584], [6.687, 5.566, 19.072], [2.755, 5.93, 21.578], [1.249, 8.246, 19.766], [8.005, 5.93, 21.579], [8.436, 5.274, 15.572], [8.014, 2.446, 21.579], [0.038, 9.43, 21.766], [6.735, 0.399, 19.556], [3.909, 7.527, 19.851], [1.505, 2.435, 23.157], [8.044, 7.683, 23.53], [2.379, 6.152, 17.838], [5.603, 7.69, 23.595], [5.219, 6.726, 18.538], [0.044, 2.263, 19.117], [4.06, 4.232, 19.995], [9.135, 3.895, 19.872], [4.168, 4.186, 22.064], [6.756, 2.438, 23.162], [5.284, 9.435, 21.773], [4.458, 6.449, 14.45], [9.328, 0.656, 19.957], [0.6, 2.145, 17.097], [8.941, 7.753, 19.938], [8.782, 2.024, 18.013], [7.756, 3.431, 16.159], [0.353, 7.684, 23.59], [4.021, 1.041, 14.028], [5.607, 0.686, 23.587], [9.419, 7.681, 22.062], [5.6, 4.186, 23.594], [8.097, 9.553, 19.35], [4.173, 0.688, 22.061], [2.792, 7.683, 23.532], [6.751, 5.935, 23.165], [5.289, 2.439, 21.772], [7.411, 2.22, 19.485], [5.281, 5.938, 21.778], [3.27, 6.108, 15.987], [2.762, 9.434, 21.576], [1.865, 6.474, 19.73], [8.63, 5.894, 19.258], [4.826, 2.467, 15.086], [1.504, 9.431, 23.157], [2.651, 9.631, 17.615], [8.014, 9.434, 21.578], [3.319, 2.568, 19.322], [0.35, 4.182, 23.591], [9.424, 0.682, 22.06], [6.754, 9.435, 23.159], [3.997, 0.695, 19.963], [0.142, 5.851, 18.813], [1.5, 5.93, 23.161], [3.493, 2.496, 17.352], [5.693, 3.494, 16.48], [5.977, 2.81, 18.338], [1.004, 4.854, 17.568], [1.522, 1.044, 19.517], [7.614, 10.21, 14.458], [4.036, 10.171, 15.499], [8.923, 6.864, 11.843], [2.211, 9.775, 13.11], [2.063, 4.419, 16.053], [9.119, 0.429, 12.077], [7.02, 0.024, 12.686], [9.509, 1.62, 15.046], [4.376, 7.777, 16.876], [2.346, 8.06, 15.478], [2.138, 2.612, 16.266], [9.029, 10.354, 15.468], [0.417, 1.234, 13.596], [1.249, 8.705, 14.233], [4.824, 9.738, 13.021], [6.506, 4.96, 14.869], [7.59, 8.024, 16.779], [9.403, 2.698, 16.491]]}, "structure_after_r2SCAN": {"cell_angstrom": [10.5, 10.5, 29.0], "elements": "O Si O O Si O O O O O O O Si Si O O Si Si O O Si O O O O O O Si Si O Si Si O Si Si Si O Si O O O Si Si O O O O O Si Si O O Si Si O O O O O O Si O O O O Si O O O O Si O O O O Hf O O Hf O O O O O O O Hf O O O O O O Hf O O O O Hf O O O Hf Hf O O Hf Hf O O O O O O O O Hf O Hf O Hf Hf O Hf O Hf O Hf O Hf Hf O Hf O O Hf O Hf Hf O O Hf O Hf O Al O O O O O O O Zr O O O Al Al Zr Al O O Al Al", "tags": "111010100010011100000100100111111011000101011111000100100001010010110010122222112211112221212122112212111122211111121222122221212111212122211211111111111111111111111", "positions_angstrom": [[3.058, 5.498, 10.535], [2.201, 6.64, 11.271], [0.14, 1.302, 10.017], [10.174, 3.996, 5.405], [4.824, 2.164, 11.386], [6.128, 1.006, 5.883], [5.534, 1.239, 10.27], [4.032, 7.667, 8.506], [0.287, 7.834, 7.721], [8.171, 8.088, 8.071], [3.466, 1.706, 12.104], [9.475, 1.37, 5.796], [5.433, 10.312, 6.778], [3.315, 4.114, 9.746], [9.668, 9.222, 10.04], [8.602, 9.712, 16.944], [9.619, 8.668, 8.471], [2.504, 10.096, 7.039], [2.319, 4.42, 5.784], [2.261, 8.677, 6.237], [0.765, 8.012, 6.177], [6.911, 6.895, 10.136], [1.303, 0.606, 6.666], [10.314, 9.224, 5.566], [0.207, 7.61, 13.718], [5.412, 8.695, 6.46], [7.575, 3.194, 5.707], [3.48, 9.16, 16.312], [3.556, 9.129, 12.298], [4.621, 3.542, 10.54], [7.442, 7.4, 11.575], [9.398, 0.329, 10.415], [10.177, 3.987, 9.972], [4.936, 7.294, 7.202], [6.086, 6.576, 14.242], [0.625, 2.778, 10.529], [6.409, 2.52, 8.009], [6.594, 1.3, 9.071], [6.242, 6.45, 7.65], [2.096, 3.069, 9.943], [8.523, 5.543, 8.629], [10.118, 6.448, 12.802], [10.264, 0.127, 6.45], [8.028, 1.003, 9.774], [0.557, 2.699, 12.148], [6.51, 6.728, 12.702], [7.097, 7.511, 15.178], [7.252, 8.99, 11.611], [9.132, 2.937, 6.114], [0.816, 5.0, 6.038], [6.099, 10.469, 8.26], [1.874, 7.702, 10.076], [6.217, 2.586, 6.384], [9.75, 4.507, 8.503], [0.897, 5.94, 11.912], [9.269, 3.171, 7.718], [0.504, 5.069, 7.636], [4.152, 6.164, 6.326], [0.719, 6.55, 5.473], [3.847, 9.272, 10.713], [3.755, 4.588, 6.556], [3.024, 7.543, 12.386], [2.544, 9.824, 8.631], [3.454, 4.271, 8.12], [9.433, 5.391, 13.818], [7.463, 6.754, 8.642], [5.896, 1.881, 12.631], [0.104, 10.06, 14.679], [3.888, 0.28, 6.636], [4.923, 3.544, 6.058], [3.096, 8.582, 9.463], [9.679, 10.195, 7.913], [8.59, 6.764, 17.11], [2.866, 2.686, 21.456], [0.14, 2.678, 21.65], [4.27, 7.928, 21.946], [2.898, 0.929, 23.407], [8.15, 0.93, 23.407], [2.567, 10.07, 19.426], [6.713, 8.372, 18.24], [0.134, 6.174, 21.655], [8.144, 4.429, 23.422], [1.58, 3.924, 18.848], [4.838, 5.417, 16.919], [2.12, 1.878, 14.625], [10.024, 4.593, 16.571], [9.517, 4.425, 21.946], [2.894, 4.426, 23.416], [0.46, 0.923, 23.466], [6.804, 5.675, 18.904], [2.858, 6.172, 21.459], [1.37, 8.457, 19.681], [8.108, 6.172, 21.46], [8.46, 5.459, 15.531], [8.117, 2.688, 21.46], [0.141, 9.673, 21.647], [6.867, 0.679, 19.497], [4.014, 7.716, 19.746], [1.608, 2.677, 23.038], [8.147, 7.926, 23.411], [2.426, 6.347, 17.721], [5.706, 7.932, 23.476], [5.285, 6.838, 18.457], [0.113, 2.48, 19.02], [4.126, 4.517, 19.859], [9.221, 4.123, 19.762], [4.27, 4.429, 21.946], [6.859, 2.68, 23.043], [5.387, 9.677, 21.654], [4.509, 6.666, 14.378], [9.49, 0.829, 19.84], [0.631, 2.348, 16.99], [9.047, 8.001, 19.828], [8.82, 2.228, 17.94], [7.79, 3.604, 16.101], [0.456, 7.926, 23.471], [4.068, 1.172, 13.998], [5.71, 0.929, 23.468], [9.522, 7.924, 21.943], [5.703, 4.429, 23.475], [8.191, 9.799, 19.252], [4.276, 0.931, 21.942], [2.895, 7.925, 23.413], [6.854, 6.178, 23.046], [5.391, 2.681, 21.653], [7.451, 2.52, 19.38], [5.384, 6.18, 21.66], [3.305, 6.272, 15.89], [2.865, 9.676, 21.458], [1.956, 6.682, 19.624], [8.722, 6.141, 19.156], [4.898, 2.622, 14.982], [1.607, 9.673, 23.038], [2.688, 9.827, 17.51], [8.117, 9.676, 21.459], [3.433, 2.804, 19.191], [0.453, 4.424, 23.472], [9.527, 0.925, 21.941], [6.857, 9.677, 23.04], [4.093, 0.924, 19.842], [0.213, 6.075, 18.719], [1.603, 6.173, 23.042], [3.531, 2.702, 17.218], [5.726, 3.66, 16.391], [5.934, 2.984, 18.271], [1.049, 5.063, 17.473], [1.636, 1.296, 19.384], [7.639, 10.355, 14.412], [4.149, 10.3, 15.444], [8.982, 6.945, 11.758], [2.242, 9.874, 13.065], [2.075, 4.604, 15.931], [9.183, 0.494, 12.054], [7.064, 0.132, 12.628], [9.534, 1.772, 14.977], [4.425, 7.929, 16.823], [2.392, 8.228, 15.418], [2.158, 2.805, 16.165], [9.055, 10.524, 15.415], [0.456, 1.342, 13.559], [1.264, 8.837, 14.192], [4.862, 9.847, 12.967], [6.527, 5.12, 14.819], [7.634, 8.211, 16.727], [9.434, 2.881, 16.409]]}, "run_times": ["melt and quench of 2 cells with the learned potential PET-MAD, 64 runs (165 atoms): 2,112 to 6,407 s each on 4 vCPUs (AMD EPYC, Intel Xeon).", "r²SCAN relaxation, 128 runs (165 atoms): 99 to 1,020 s each on 16 vCPUs (AMD EPYC, Intel Xeon).", "HSE06 single point, 3 runs (165 atoms): 383 to 416 s each on 16 vCPUs (AMD EPYC)."]}